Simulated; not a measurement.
{"formula": "BaSr5O6", "space_group": "C2/m", "property": "dielectric response", "method": {"name": "r²SCAN perturbation theory, at 0 K", "program": "dft", "known_error": "In our tests against measurements, in r²SCAN, electronic permittivities of main-group and closed-shell compounds were typically 4% too high (65 crystals), and static ones from 20 to 40 were 16% off (20, mostly measured at room temperature)."}, "notes": ["The indices and the reflectance, at normal incidence, hold well below the gap and above the vibrations, and the polarisability is by Clausius and Mossotti's relation. A single permittivity is a mean over directions, and the single index and the reflectance follow from the mean electronic permittivity. The principal indices are listed lowest first, and the birefringence is their spread.", "Tensors have x along a and y in the plane of a and b, and a Born tensor is that of the atom at its site's listed position, with a row for each direction of the field. An element's sites are numbered in the structure's order.", "The listed frequencies are harmonic, at Γ and transverse, with each degenerate set given once. Stability away from Γ wasn't calculated.", "The remaining notes are on the crystal's structure and ground state.", "The gap in r²SCAN is typically 20 to 30% too narrow, by our tests."], "values": {"static_permittivity": 21.0, "electronic_permittivity": 3.59, "ionic_permittivity": 17.4, "refractive_index": 1.9, "principal_refractive_indices": [1.895, 1.896, 1.896], "birefringence": 0.001, "reflectance_below_the_gap": 0.096, "electronic_polarisability_Å3_per_formula_unit": 23.7, "static_permittivity_tensor": [[21.0, 0, 0.2], [0, 20.7, 0], [0.2, 0, 21.4]], "electronic_permittivity_tensor": [[3.6, 0, 0], [0, 3.59, 0], [0, 0, 3.59]], "born_charges_e": [{"site": "Ba", "mean": 2.7, "tensor": [[2.72, 0, 0.01], [0, 2.75, 0], [0, 0, 2.65]]}, {"site": "Sr1", "mean": 2.43, "tensor": [[2.45, 0, -0.07], [0, 2.39, 0], [-0.07, 0, 2.45]]}, {"site": "Sr2", "mean": 2.4, "tensor": [[2.42, 0, 0], [0, 2.41, 0], [0, 0, 2.39]]}, {"site": "Sr3", "mean": 2.43, "tensor": [[2.4, 0, 0.04], [0, 2.43, 0], [0.04, 0, 2.45]]}, {"site": "O1", "mean": -2.48, "tensor": [[-2.58, 0, 0.14], [0, -2.37, 0], [0.14, 0, -2.48]]}, {"site": "O2", "mean": -2.46, "tensor": [[-2.41, -0.1, -0.07], [-0.08, -2.51, -0.12], [-0.07, -0.12, -2.46]]}], "infrared_active_frequencies_cm-1": [91, 94, 97, 114, 137, 157, 159, 166, 178, 192, 195, 220, 241, 254, 274, 280, 346, 350], "permittivity_that_each_adds": [0.26, 0.06, 0.28, 0.37, 0.04, 0.09, 1.27, 1.42, 4.69, 4.03, 3.44, 0.31, 0.16, 0.22, 0.43, 0.28, 0.01, 0.06], "other_optical_frequencies_cm-1": [114, 122, 149, 157, 179, 184, 245, 248, 258, 273, 278, 297, 351, 357, 430], "highest_polar_longitudinal_frequency_cm-1": 463}, "structure": {"cell": {"a": 6.405, "b": 11.094, "c": 6.397, "beta": 109.5}, "sites": [["Ba", "2a", 0, 0, 0], ["Sr", "2d", 0, 0.5, 0.5], ["Sr", "4g", 0, 0.3335, 0], ["Sr", "4h", 0, 0.1682, 0.5], ["O", "4i", 0.2595, 0, 0.7438], ["O", "8j", 0.2426, 0.3275, 0.7458]], "relaxed_in": "r²SCAN", "starting_structure": "a calculated one from the Alexandria database"}, "ground_state": {"method": "r²SCAN", "program": "dft", "energy_above_hull_meV_per_atom": 16, "magnetic_order": "none"}, "notes_on_the_results": {"notes": ["Of the 17.4 that the ions add to the mean permittivity, 4.69 comes from the vibration at 178 cm⁻¹ (kinetic energy 79% O and 20% Sr), 4.03 from that at 192 cm⁻¹ (68% O and 31% Sr) and 3.44 from that at 195 cm⁻¹ (61% O and 36% Sr). The lowest vibration that adds 0.1 or more is at 91 cm⁻¹ (49% Sr and 49% Ba), and adds 0.26. The polar vibrations' mean frequency, weighted by what each adds and taken over inverse squares, is 174 cm⁻¹.", "The lowest optical vibration's kinetic energy is 49% Sr and 49% Ba, and the highest one's 100% O.", "The structure's symmetry forbids piezoelectricity."]}, "run_times": {"this_property": ["r²SCAN DFPT Γ-point phonons, permittivity and Born charges with their ground state (12 atoms, 36 k-points, further k-points of its own for the field's response): 25 s on 16 vCPUs (AMD EPYC)."]}}